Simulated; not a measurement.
{"step": "SiH2Br2* → SiHBr2* + H*", "face": "TaSi₂(10-12)", "about": "Part of a network of reactions for the thermal atomic layer deposition of TaSi2 on itself. The slab was cut from the crystal at rev-vdW-DF2's lattice (a = 4.800, c = 6.586 Å), and is 7.6 Å thick, with its lowest 52% of atoms held and Si outermost. In rev-vdW-DF2 it had the lowest surface energy of 24 endings of 6 low-index faces that aren't polar, each in its smallest cell, at chemical potentials midway between those of the film's equilibria with its two neighbouring solids. In rev-vdW-DF2's tests of this slab with Cl, CO and an adatom, a finer k-mesh than the energies' moved an energy of adsorption by up to 0.009 eV (0.6%), a wider cell (where the site was the same) by 0.01 eV (0.7%), and more held layers by 0.06 eV (3.8%), where the percentages are of those energies' mean size.", "method": "Plane-wave PAW DFT in our DFT code. rev-vdW-DF2 made the structures and vibrations, from starts that learned potentials proposed, and r²SCAN+rVV10, optB88-vdW and RPBE are single points on those structures. optB88-vdW is close kin to rev-vdW-DF2, so their agreement shows little, and RPBE has no dispersion, so it binds large fragments too weakly. A star marks what is adsorbed. Each fragment is alone in its cell on a clean face, where a film that grows is crowded and rough. Energies are electronic, with no zero-point energy unless they say so. The slab is Ta27Si60, with its lowest 45 atoms held, in a cell of 1.53 nm² by 22.5 Å, with a dipole correction. Its k-mesh is 2×2 shifted for structures and 3×3 shifted for energies, which are extrapolated from a Gaussian smearing of 0.2 eV. Each energy had a search for lower electronic states. rev-vdW-DF2's also tested for a magnet, and the other methods have spin only where it found one. Wavenumbers are with the slab held still, so by the reduced mass the stretch of a bond to one of its atoms is too low, by up to about half where that atom is much the lighter. Reactants and products are each at their lowest found, and apart, from runs that aren't among those timed here. For a metal complex that any cycle doses, a whole silane, H2, O2, O3 and N2O, that is only among the forms in which it lands from the gas. Free molecules and solids were relaxed in rev-vdW-DF2 too, in cells and meshes of their own, and each method has one cutoff for them and the slab. Atoms count as bonded within 1.22 times the sum of their covalent radii plus 0.1 Å, and hollows of different stacking aren't told apart.", "search": "The learned potential PET-MAD began 18 scans and 40 guesses with the bonds half made, and refined the lowest, which it also tried at 24 other places. Another learned potential climbed from 32 copies of the lowest tops. DFT tried 2 of the lowest paths, and a lower one may exist. Moves between sites and conformers are taken to be faster than the step. One calculator jumped between all these structures, which is the likely cause of any warning on its trajectory's energy.", "known_errors": ["Against 15 barriers of small molecules on Ru, Rh, Ir and NiAl, derived from measurements (three are those of functionals that match molecular beams, one of them RPBE), the mean absolute error was 0.41 eV (46% of the mean size) in rev-vdW-DF2, 0.50 (55%) in r²SCAN+rVV10, 0.35 (39%) in optB88-vdW and 0.16 (18%) in RPBE. On average rev-vdW-DF2 put the 7 from the gas 0.56 eV (77%) too low, the 5 splittings on the surface 0.29 eV (31%) too low and the 3 recombinations 0.28 eV (22%) too high. In rev-vdW-DF2, 29 differences between them of over 0.2 eV (0.87 on average) were 58% off, and 86% had the right sign. So rev-vdW-DF2 missed our pass mark (0.2 eV and 25%, with differences under 50% off and 85% right in sign). RPBE met it. Trends between faces are barely tested. No measured case had a halogen, a precursor or a large ligand, or was on Mo or a silicide.", "A random 162 steps were searched again on PET-MAD alone, about three times as hard and from another seed. In rev-vdW-DF2 its top was over 0.1 eV lower (about 14% of a typical barrier) in 24, and that much higher in 11. Only 10 of the lower ones were converged saddles that lead to the products, and those were at most 0.5 eV lower.", "As a test of the program alone, VASP made r²SCAN+rVV10 single points on the same structures for 1099 steps of smaller fragments without spin. Its barriers differed from our DFT code's by a mean 0.004 eV (0.6% of their mean size), and by at most 0.03."], "outcome": "The top is a saddle that was converged on DFT's forces, with a negative curvature along its mode. DFT relaxations from its two sides gave the structures before and after it. Those could stop at 0.05 eV/Å, so either may be a shelf and no true minimum.", "top_above_the_reactants_eV": {"rev-vdW-DF2": 0.03, "r²SCAN+rVV10": 0.03, "optB88-vdW": 0.03, "RPBE": 0.04, "range": "0.01 eV, of values near zero (0.00 eV without RPBE)"}, "top_above_the_free_molecule_eV": {"rev-vdW-DF2": -0.96, "r²SCAN+rVV10": -0.97, "optB88-vdW": -0.8, "RPBE": 0.02, "range": "0.99 eV, 144% of their mean size (0.17 eV without RPBE)", "signs": "too near zero to tell"}, "reaction_energy_eV": {"rev-vdW-DF2": -0.36, "r²SCAN+rVV10": -0.47, "optB88-vdW": -0.45, "RPBE": -0.33, "range": "0.14 eV, 35% of their mean size (0.11 eV without RPBE)", "signs": "agree"}, "rates": {"about": "By transition-state theory, at kT/h over the highest in free energy of the top and the two sides, with no tunnelling, diffusion or count of equivalent paths. Where two fragments meet, a constant is per site, and is to be multiplied by both coverages. The adsorbate's atoms vibrate harmonically on a rigid slab, with imaginary modes and those under 50 cm⁻¹ raised to that, which understates the entropy of what is loosely bound.", "°C": [200, 300, 400], "forward": {"rev-vdW-DF2_zero_point_change_to_the_top_eV": -0.05, "rev-vdW-DF2_prefactor_over_the_top_at_300_°C_per_s": "9.3e+12", "log10_rate_constant_per_s": {"rev-vdW-DF2": [13.0, 13.1, 13.1], "r²SCAN+rVV10": [13.0, 13.1, 13.1], "optB88-vdW": [13.0, 13.1, 13.1], "RPBE": [13.0, 13.0, 13.1], "range": [0.0, 0.1, 0.0], "range_without_RPBE": [0.0, 0.0, 0.0]}}, "backward": {"rev-vdW-DF2_zero_point_change_to_the_top_eV": -0.05, "rev-vdW-DF2_prefactor_over_the_top_at_300_°C_per_s": "8.6e+12", "log10_rate_constant_per_s": {"rev-vdW-DF2": [9.2, 9.9, 10.5], "r²SCAN+rVV10": [8.0, 8.9, 9.6], "optB88-vdW": [8.3, 9.2, 9.8], "RPBE": [9.5, 10.1, 10.6], "range": [1.5, 1.2, 1.0], "range_without_RPBE": [1.2, 1.0, 0.9]}}, "from_the_gas": {"about": "Of an ideal gas that is trapped at every collision, and then either leaves or takes this step, on 15 sites a nm².", "collisions_per_site_and_s_at_10_Pa": [5900.0, 5300.0, 4900.0], "log10_chance_per_collision": {"rev-vdW-DF2": [0.0, 0.0, 0.0], "r²SCAN+rVV10": [0.0, 0.0, 0.0], "optB88-vdW": [0.0, 0.0, 0.0], "RPBE": [-4.0, -4.0, -3.9], "range": [4.0, 4.0, 3.9], "range_without_RPBE": [0.0, 0.0, 0.0]}}}, "in_rev-vdW-DF2": {"apart": {"SiH2Br2*": "Si to 1 Si and 2 Ta; H to 1 Ta (×2)", "SiHBr2*": "Si to 1 Si and 1 Ta; H to 1 Ta", "H*": "H to 1 Si and 1 Ta"}, "along_the_path": {"before": {"eV_against_the_top_on_the_structures_mesh": -0.02, "parting_Si2–H4_Å": 1.74, "bonded": "Si to 1 Si and 2 Ta; H to 1 Ta (×2)"}, "top": {"eV_against_the_top_on_the_structures_mesh": 0.0, "parting_Si2–H4_Å": 1.99, "bonded": "Si to 1 Si and 2 Ta; H to 1 Ta (×2)"}, "after": {"eV_against_the_top_on_the_structures_mesh": -0.25, "parting_Si2–H4_Å": 2.78, "bonded": "Si to 1 Si and 2 Ta; H to 1 Ta; H to 1 Si and 1 Ta"}}, "at_the_top": {"bonds_to_the_slab_Å": {"Si2–Ta(s)": [2.58, 2.77], "Si2–Si(s)": [2.67], "H3–Ta(s)": [1.94], "H4–Ta(s)": [1.86]}, "own_bonds_Å": {"Br1–Si2": 2.31, "Si2–H3": 1.66, "Si2–Br5": 2.3}, "bader_charge_e": -0.75, "bader_charges_e": {"Br1": -0.6, "Si2": 1.41, "H3": -0.6, "H4": -0.35, "Br5": -0.62}, "work_function_eV": {"clean": 4.94, "with_it": 5.03}, "d_band_centre_of_the_bonded_atoms_when_clean_eV": 0.62, "largest_move_of_a_slab_atom_Å": 0.16, "wavenumbers_cm-1": "379i 35 38 50 90 100 152 229 352 392 532 559 1309 1346 1557", "structure_Å": "Br1 0.00 0.00 2.86; Si2 -1.29 -0.99 1.23; H3 -0.35 -2.36 1.24; H4 -1.78 0.84 0.63; Br5 -3.01 -1.67 2.59; Ta(s) -1.52 0.15 -1.08; Ta(s) -0.17 -2.69 -0.66; Si(s) 0.95 -0.27 -0.03"}}, "doubts": ["Some of these results are doubtful; see the notes after them."], "notes_on_the_results": {"doubts": ["On PET-MAD the molecule broke as it landed in 13 of 112 tries, so it probably also has a faster way to split than this one."]}, "run_times": ["a search for a fragment's poses with the learned potential PET-MAD (92 atoms): 962 s on 16 vCPUs (AMD EPYC).", "a search for a step's saddles with the learned potential PET-MAD (92 atoms): 1,263 s on 16 vCPUs (AMD EPYC).", "rev-vdW-DF2 search for a saddle and its ends in our DFT code, with the learned potential PET-MAD choosing the steps (92 atoms): 1,035 s on 16 vCPUs (AMD EPYC).", "rev-vdW-DF2 relaxation of a slab in our DFT code (87 atoms): 36 s on 16 vCPUs (AMD EPYC).", "rev-vdW-DF2 single point on a slab in our DFT code, with a search for lower electronic states, 3 runs (87 to 92 atoms): 24 to 480 s each on 16 vCPUs (AMD EPYC).", "r²SCAN+rVV10 single point on a slab in our DFT code, with a search for lower electronic states, 2 runs (87 to 92 atoms): 109 to 257 s each on 16 vCPUs (AMD EPYC).", "optB88-vdW single point on a slab in our DFT code, with a search for lower electronic states, 2 runs (87 to 92 atoms): 45 to 69 s each on 16 vCPUs (AMD EPYC, Intel Xeon).", "RPBE single point on a slab in our DFT code, with a search for lower electronic states, 2 runs (87 to 92 atoms): 39 to 63 s each on 16 vCPUs (AMD EPYC).", "searches for saddles and their ends with a learned potential, and not DFT (92 atoms): 23 s on one shared H100.", "rev-vdW-DF2 force constants of an adsorbate by finite differences in our DFT code (92 atoms): 772 s on 16 vCPUs (AMD EPYC)."]}